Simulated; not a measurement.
{"formula": "PdS2", "space_group": "Pa-3", "property": "relaxed structure and formation energy", "method": {"name": "r²SCAN", "program": "dft", "known_error": "On compounds other than oxides and halides in our tests, it missed measured formation enthalpies by 0.06 eV per atom and volumes by 1.6% on average. Its competing phases and elements may have used any of our builds. Put on one zero, their energies agreed within 0.13 meV per atom in nine of ten, but about one magnetic run in fifty ended in another state."}, "notes": ["A learned potential took the relaxation's first steps, and DFT finished it. No distortion of lower symmetry was looked for, except any that an order of spins or orbitals brings, so the crystal may be unstable against one.", "The hull is built from a list of measured and predicted phases of these elements, in the same method. Most of those were relaxed by a learned potential and then loosely by DFT, which in a few left the potential's cell as it was.", "In our tests the cohesive energies of 22 transition metals missed by 0.4 eV per atom on average, and a compound carries its elements' errors in proportion.", "The states at the Fermi level are averaged over about 0.1 eV."], "caution": "Some of these results are doubtful; see the notes after them.", "structure": {"cell": {"a": 5.927}, "sites": [["Pd", "4a", 0, 0, 0], ["S", "8c", 0.4014, 0.4014, 0.4014]], "relaxed_in": "r²SCAN", "before_relaxation": {"source": "a calculated one from the Open Quantum Materials Database", "space_group": "Pa-3", "cell": {"a": 5.951}, "sites": [["Pd", "4a", 0, 0, 0], ["S", "8c", 0.4011, 0.4011, 0.4011]]}}, "values": {"formation_energy_eV_per_atom": -0.269, "energy_above_hull_meV_per_atom": 75, "cohesive_energy_eV_per_atom": 3.61, "band_gap_eV": 0.0, "states_at_fermi_level_per_eV_per_atom": 0.61, "unenhanced_sommerfeld_coefficient_mJ_per_K2_per_mol_of_atoms": 1.44, "density_g_per_cm3": 5.44, "volume_Å3_per_atom": 17.35, "magnetic_order": "none", "dimensions_of_bonding": 3, "is_polar": false, "nearest_neighbours_Å": {"S–S": 2.02, "Pd–S": 2.52}, "neighbours": {"Pd": "6 S at 2.52 Å [PdS₆ octahedron, angles 87 to 93°]", "S": "1 S at 2.02 Å and 3 Pd at 2.52 Å"}, "lowest_mixture_of_other_formulas": [{"formula": "PdS", "space_group": "P4_2/m", "share_of_atoms": 0.667, "formation_energy_eV_per_atom": -0.467, "structure_is_from": "the Materials Project"}, {"formula": "S", "share_of_atoms": 0.333}], "energy_above_that_mixture_meV_per_atom": 42}, "measured": ["Measured on PdS2 (Pbca): band gap 0.7 eV.", "Measured on PdS2 (orthorhombic, Pbca): density 4.71 g/cm³.", "Measured on PdS2 (Pbca): density 4.75 g/cm³.", "Measured on PdS2 (Pbca): formation enthalpy -81 kJ/mol (298 K, thermochemical tables).", "Measured on PdS2 (Pbca): formation enthalpy -19.4 kcal/mol, or -0.28 eV/atom (298 K).", "Measured on PdS2 (Pbca): formation enthalpy -81 kJ/mol, or -0.28 eV/atom (298 K, thermochemical tables).", "Measured on PdS2 (Pbca): volume 18.99 Å³/atom (diffraction)."], "notes_on_the_results": {"notes": ["In a separate calculation of its elastic constants at 0 K, a strain lowered the structure's energy, so it came out mechanically unstable. These values are for it undistorted.", "Through its 6 S, Pd shares corners with 12 Pd (Pd–S–Pd 113°).", "The formation energy is relative to fcc Pd (ferromagnetic in r²SCAN, unlike the real metal; the moments lower that metal by about 10 meV per Pd atom) and orthorhombic S₈.", "The crystal lies 75 meV per atom above another structure of this formula, a measured one (COD 2310589) in space group Pbca. That structure has a formation energy of −0.344 eV per atom and 20.1 Å³ per atom, and is listed with 12 atoms in its primitive cell. On its own mesh of k-points, that structure's gap is 0.4 eV in r²SCAN (a full calculation, which looks between those k-points, may find it up to 1 eV narrower, or closed).", "The relaxed crystal is itself among the listed phases, one built by analogy.", "No lower state came from starting with parallel or opposed spins."]}, "run_times": {"relaxation_and_ground_state": ["The learned potential PET-MAD, first guess at the structure, which DFT may not use (12 atoms): 10 s on 4 vCPUs (Intel Xeon).", "r²SCAN single point, 7 runs (12 atoms): from 6 s (256 k-points, light settings) to 13 s (432 k-points) on 4 vCPUs (AMD EPYC), summing to 70 s.", "r²SCAN single point, 4 runs (spin-polarised, light settings): from 10 s (12 atoms, 250 k-points) to 27 s (24 atoms, 128 k-points) on 16 vCPUs (AMD EPYC), summing to 70 s.", "r²SCAN relaxation (12 atoms, 250 k-points, 4 steps): 7 s on 16 vCPUs (AMD EPYC).", "r²SCAN single point with band energies (12 atoms, 250 k-points, bands at 69 k-points): 6 s on 16 vCPUs (AMD EPYC).", "Together these used 27 vCPU-minutes."]}}